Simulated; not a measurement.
{"formula": "CsLaP4O12", "space_group": "P2_1", "property": "relaxed structure and ground state", "method": {"name": "HSEsol", "program": "dft", "in_general": "The crystal is relaxed with density functional theory in a plane-wave PAW code, using HSEsol, a hybrid of PBEsol with a quarter of exact exchange at short range, with spin. DFT starts from a learned potential's guess (PET-MAD or PET-OMat) where that lies near the starting structure, and from the starting structure too where the guess goes far. A few collinear magnetic orders are tried wherever a moment survives, and the relaxation keeps the starting symmetry unless such an order lowers it. All this is at 0 K, for perfectly ordered crystals, without zero-point energy, spin–orbit coupling, a Hubbard U or long-range dispersion forces. Here r²SCAN relaxes each crystal first and searches its magnetic orders. HSEsol then relaxes it again on a coarser k-mesh, and its energy is corrected to the usual mesh by the change that r²SCAN shows between the two. In HSE06, where we tested it, that leaves an error of about 2 meV per atom in an insulator, and up to 20 in a metal. Where both functionals give a crystal no moments and a gap of over 0.15 eV, and r²SCAN shows that the coarser mesh displaces its structure, that is corrected in the same way.", "caveats": ["HSEsol keeps HSE06's screening length, which HSE06's authors chose partly by its agreement with 13 solids' measured band gaps, and this crystal may have been among them."]}, "values": {"volume_Å3_per_atom": 16.22, "density_g_per_cm3": 3.34, "formation_energy_eV_per_atom": -2.667, "band_gap_eV": 7.22, "least_direct_gap_eV": 7.24, "magnetic_order": "none"}, "structure": {"cell": {"a": 7.217, "b": 9.276, "c": 8.835, "beta": 99.17}, "sites": [["Cs", "2a", 0.1769, 0.0038, 0.1798], ["La", "2a", 0.2974, 0.8363, 0.6984], ["P", "2a", 0.1464, 0.461, 0.5442], ["P", "2a", 0.1957, 0.4104, 0.2284], ["P", "2a", 0.4168, 0.6118, 0.0732], ["P", "2a", 0.4392, 0.2276, 0.6256], ["O", "2a", 0.0036, 0.8672, 0.8153], ["O", "2a", 0.0396, 0.8907, 0.4904], ["O", "2a", 0.1621, 0.5956, 0.6347], ["O", "2a", 0.2263, 0.4916, 0.3897], ["O", "2a", 0.2304, 0.5387, 0.117], ["O", "2a", 0.2872, 0.3488, 0.6365], ["O", "2a", 0.345, 0.3001, 0.2319], ["O", "2a", 0.3508, 0.0848, 0.5942], ["O", "2a", 0.3575, 0.684, 0.9255], ["O", "2a", 0.4251, 0.7822, 0.4695], ["O", "2a", 0.426, 0.0071, 0.9095], ["O", "2a", 0.4572, 0.735, 0.1999]], "relaxed_in": "HSEsol", "starting_structure": "a measured one from the Crystallography Open Database", "before_relaxation": {"space_group": "P2_1", "cell": {"a": 7.218, "b": 9.254, "c": 8.864, "beta": 99.38}, "sites": [["Cs", "2a", 0.174, 0, 0.1749], ["La", "2a", 0.2978, 0.8346, 0.6973], ["P", "2a", 0.1474, 0.459, 0.544], ["P", "2a", 0.1946, 0.411, 0.2282], ["P", "2a", 0.4168, 0.6121, 0.0731], ["P", "2a", 0.4393, 0.2267, 0.6251], ["O", "2a", 0.005, 0.8675, 0.8175], ["O", "2a", 0.0374, 0.8892, 0.489], ["O", "2a", 0.1624, 0.5924, 0.6349], ["O", "2a", 0.2231, 0.4913, 0.3886], ["O", "2a", 0.2305, 0.54, 0.117], ["O", "2a", 0.2875, 0.3465, 0.6333], ["O", "2a", 0.3433, 0.3007, 0.2329], ["O", "2a", 0.3521, 0.0841, 0.5941], ["O", "2a", 0.3567, 0.6851, 0.9257], ["O", "2a", 0.423, 0.7828, 0.4651], ["O", "2a", 0.4263, 0.0062, 0.9106], ["O", "2a", 0.4607, 0.7361, 0.1993]]}}, "measured": ["Measured at an unlisted temperature: a = 7.218 Å, b = 9.254 Å, c = 8.864 Å and β = 99.38° (Sun et al., Acta Crystallographica E, 2004; COD 2203259). The relaxed volume is the same. In the measured cell, the relaxed fractional coordinates put every atom within 0.06 Å of its measured place."], "notes_on_the_results": {"notes": ["Relaxed CsLaP₄O₁₂: space group P2_1, 36 atoms in the primitive cell, 16.22 Å³ per atom, 3.34 g/cm³", "Neighbours: Cs has 10 O at 3.01 to 3.75 Å [2 more O at 3.99 to 4.06 Å]. La has 8 O at 2.41 to 2.58 Å. P1, P2, P3 and P4 have 4 O at 1.47 to 1.61 Å. O1 has 1 P at 1.48 Å, 1 La at 2.52 Å and 2 Cs at 3.50 and 3.62 Å. O2, O3, O7 and O11 have 1 P at 1.48 Å, 1 La at 2.45 to 2.58 Å and 1 Cs at 3.01 to 3.27 Å. O4 and O6 have 2 P at 1.58 to 1.60 Å (132 to 146° apart). O5 has 2 P at 1.59 and 1.61 Å (133° apart) and 1 Cs at 3.63 Å. O8 and O10 have 1 P at 1.48 Å, 1 La at 2.41 to 2.53 Å and 1 Cs at 3.54 to 3.75 Å. O9 has 1 P at 1.47 Å and 1 La at 2.43 Å. O12 has 2 P at 1.59 and 1.60 Å (131° apart) and 1 Cs at 3.20 Å. The shortest Cs–P distance is 3.66 Å.", "Formation energy: −2.667 eV per atom, from bcc Cs (space group Im-3m), double hcp La (space group P6_3/mmc), black P (space group Cmce; measured enthalpies usually start from red P or else from white P, which lies higher) and O₂ molecules.", "Magnetism: no moments.", "r²SCAN had relaxed the crystal to 16.51 Å³ per atom.", "Band gap (HSEsol): 7.22 eV, indirect, from the zone-boundary point k = (0.5, 0, 0) to Γ. The least direct gap is 7.24 eV, at Γ. On this structure r²SCAN's gap is 6.16 eV, and its least direct gap is 6.18 eV. Here k is in the reciprocal axes of the conventional cell."]}, "run_times": {"this_calculation": ["The learned potential PET-MAD, first guess at the structure, which DFT may not use (36 atoms): 20 s on 4 vCPUs (AMD EPYC).", "r²SCAN single point, 3 runs (36 atoms): from 18 s (16 k-points, spin-polarised) to 22 s (60 k-points) on 16 vCPUs (AMD EPYC), summing to 58 s.", "r²SCAN single point (36 atoms, 6 k-points): 11 s on 4 vCPUs (AMD EPYC).", "r²SCAN relaxation (36 atoms, 16 k-points, 9 steps): 30 s on 16 vCPUs (AMD EPYC).", "HSEsol relaxation (36 atoms, 6 k-points, 12 steps): 22 min on 16 vCPUs (Intel Xeon).", "r²SCAN single point with band energies, 2 runs (36 atoms, 16 k-points): 19 s (bands at 27 k-points) and 33 s (bands at 69 k-points) on 16 vCPUs (AMD EPYC).", "HSEsol single point with band energies (36 atoms, 12 k-points, bands at 3 k-points): 3.1 min on 16 vCPUs (AMD EPYC).", "Together these used 7.4 vCPU-hours."]}}